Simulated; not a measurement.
{"formula": "Ba5SrGa4", "space_group": "C2/m", "property": "electric field gradients and quadrupole couplings", "method": {"name": "r²SCAN", "program": "dft", "known_error": "In our tests on 74 crystals, none a known magnet or with a U, 83 quadrupole couplings lay typically 10% from the measured ones, but small ones can be far off, and in four salts with nearly degenerate d orbitals Fe's Mössbauer splittings were mostly 1.6 to 3 times too large."}, "notes": ["The gradients are those of the magnetic state, whose order, uneven filling of the orbitals or slight distortion can give a site a gradient or an asymmetry that the structure's symmetry forbids. An NQR line leaves out the hyperfine field of that order, which would split it."], "caution": "Some of these results are doubtful; see the notes after them.", "structure": {"cell": {"a": 22.797, "b": 4.435, "c": 8.93, "beta": 106.81}, "sites": [["Ba", "2a", 0, 0, 0], ["Ba", "4i", 0.314, 0, 0.9011], ["Ba", "4i", 0.34, 0, 0.4459], ["Sr", "2c", 0, 0, 0.5], ["Ga", "4i", 0.125, 0, 0.8113], ["Ga", "4i", 0.4388, 0, 0.2202]], "relaxed_in": "r²SCAN", "starting_structure": "a calculated one from the Alexandria database"}, "values": {"sites": null}, "ground_state": {"method": "r²SCAN", "program": "dft", "energy_above_hull_meV_per_atom": 67, "magnetic_order": "ferromagnetic", "kind_of_order_is_decided_in_this_method": false}, "notes_on_the_results": {"notes": ["The gradients are for atoms at rest. Vzz is the tensor's principal value of largest size, in 10²¹ V/m², and η its asymmetry. C_Q is the size of eQVzz/h, for ⁶⁹Ga, which has spin 3/2 and Q = +171 mb (Stone, IAEA, INDC(NDS)-0833, 2021). A site's number counts its element's sites in the structure's order. None is given as a value, since a gradient at Ga didn't settle.", "At Ga1, Vzz = −2.13 along b and η = 0.58, so ⁶⁹Ga has C_Q = 8.81 MHz and its NQR line at 4.64 MHz. A coarser mesh of k-points changes it by 12%.", "The gradient at Ga2 didn't settle, since its Vzz of about −2.98 changes by 0.93 on a coarser mesh of k-points.", "By Löwdin's projections, Ga1's p orbital along the axis of Vzz holds 0.72 electrons, and the two across it 0.82 each on average. These counts move charge from anions to cations, so they compare only between sites with like neighbours, and to about 0.03 electron. In our tests an imbalance of under 0.2 electron followed the gradient poorly.", "Vzz at other sites: Ba1 −12.1 (with η = 0.89, so of unsure sign), Ba2 −8.03 (with η = 0.97, so of unsure sign), Ba3 −8.82 (with η = 1.00, so of unsure sign), Sr +10.6. Vzz at Ba3 is unsure, since it changes much with the k-points.", "At another element's site that isn't called unsure, a coarser mesh of k-points may change the gradient by up to a quarter, or by 0.04 × 10²¹ V/m² where it is small.", "The remaining notes are on the crystal's structure and ground state.", "The magnetic order is undecided, since a rougher run with opposed spins, which are slight within the atomic spheres, ended near or below parallel spins and wasn't followed up. DFT often gives a metal weak moments that the real one lacks, so this one's may not be real."]}, "run_times": {"this_property": ["r²SCAN single point with electric field gradients, with its SCF unconverged (10 atoms, 1,080 k-points, spin-polarised): 6.9 min on 16 vCPUs (AMD EPYC).", "r²SCAN single point with electric field gradients (10 atoms, 1,080 k-points, spin-polarised): 17 min on 32 vCPUs (AMD EPYC).", "r²SCAN single point with electric field gradients (10 atoms, 480 k-points, spin-polarised): 6.4 min on 16 vCPUs (AMD EPYC).", "r²SCAN single point (10 atoms, 225 k-points, spin-polarised): 6.8 min on 16 vCPUs (AMD EPYC).", "Together these used 14 vCPU-hours."]}}